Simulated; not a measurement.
{"formula": "IrWTe4", "space_group": "Cm", "property": "magnetic ground state among collinear orders", "method": {"name": "r²SCAN+rVV10", "program": "dft", "known_error": "On insulators without a U in our tests, it told rightly whether a magnet has a net moment or is an antiferromagnet in 124 of 135, missed measured ordered moments by 0.4 μB on average, and gave an order to 9 of 22 that really have none. Its competing phases and elements may have used any of our builds. Put on one zero, their energies agreed within 0.13 meV per atom in nine of ten, but about one magnetic run in fifty ended in another state."}, "notes": ["The moments are spins alone, and a site's is that within a sphere whose radius is about 0.4 of its atom's shortest bond.", "The values with spin–orbit coupling rest on a further run, with no atom moved and the spins started along c. All the others leave it out.", "The ground state's two gaps alone don't show whether spin–orbit coupling has inverted the bands.", "Without a U, the gap in r²SCAN+rVV10 of a compound with moments on an open d shell can be several times too narrow.", "With spin–orbit coupling a gap in r²SCAN+rVV10 is usually too narrow, unless the bands are inverted, so it needn't be nearer the real one than the gap without.", "The magnetic orders were compared without spin–orbit coupling, which is strong on W, and can change which is lowest."], "caution": "Some of these results are doubtful; see the notes after them.", "structure": {"cell": {"a": 13.766, "b": 3.792, "c": 6.224, "beta": 102.04}, "sites": [["Ir", "2a", 0, 0, 0], ["W", "2a", 0.4932, 0, 0.6096], ["Te", "2a", 0.1003, 0, 0.4264], ["Te", "2a", 0.3988, 0, 0.1587], ["Te", "2a", 0.6356, 0, 0.9555], ["Te", "2a", 0.855, 0, 0.6436]], "relaxed_in": "r²SCAN+rVV10", "starting_structure": "a calculated one from the Alexandria database"}, "values": {"magnetic_order": "antiferromagnetic", "kind_of_order_is_decided_in_this_method": true, "net_moment_μB_per_formula_unit": 0.0, "site_moments_μB": {"W": [0.56, -0.56]}, "with_spin_orbit": {"sizes_of_spin_moments_μB": {"W": 0.55}}, "without_it_on_the_same_k_points": {"sizes_of_spin_moments_μB": {"W": 0.56}}, "list_of_orders": [{"order": "spins opposed in none of the W–W pairs at 3.86 Å, all at 6.19 Å and none at 7.08 Å (0.8 μB on W)", "energy_meV_per_magnetic_atom": 0.0}, {"order": "parallel spins (0.8 μB on W)", "energy_meV_per_magnetic_atom": 0}, {"order": "spins opposed in none of the W–W pairs at 3.86 Å, all at 6.19 Å and all at 7.08 Å (0.7 μB on W)", "energy_meV_per_magnetic_atom": 0.6}, {"order": "spins opposed in none of the W–W pairs at 3.86 Å, none at 6.19 Å and all at 7.08 Å (0.8 μB on W)", "energy_meV_per_magnetic_atom": 2.3}, {"order": "the ground state's order (spins opposed in all of the W–W pairs at 3.86 Å, none at 6.19 Å and half at 7.08 Å)", "energy_meV_per_magnetic_atom": 6.6}]}, "ground_state": {"method": "r²SCAN+rVV10", "program": "dft", "energy_above_hull_meV_per_atom": 90}, "notes_on_the_results": {"notes": ["By their coarse meshes of k-points, the list's energies can be several meV off.", "Spins are opposed in all of the W–W pairs at 3.79 Å. The spins form alternating (110) layers, 3.7 Å apart.", "This is the lowest state found from seven collinear starts. The list's distances and energies, per W, are from rougher runs with fewer k-points, on the structure relaxed from parallel spins. With the two compared states relaxed and with the full k-points, this state lies 10.9 meV per W below parallel spins. The order that is lowest in the list has no final run to set against this one, so the pattern of the opposed spins is in doubt. The list leaves out further states, from +7.8 up. In the list, the state at 0 is a metal.", "This order ends lower than in the list, after a relaxation that strains the crystal by up to 1.7%."]}}